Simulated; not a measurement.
{"formula": "AuAsSe4", "space_group": "P-1", "property": "refractive index and optical absorption", "method": {"name": "r²SCAN+rVV10 by independent particles, moved to HSE06's gap, without excitons, local fields, phonons or spin–orbit coupling", "program": "dft", "known_error": "In our tests on 54 crystals with direct gaps over 1.2 eV, it missed the refractive index measured below the gap by 3% on average, while Abbe numbers were about a quarter too high, and absorption near the edge was often only half the measured."}, "notes": ["Local fields would lower the index and the absorption most for light polarised perpendicular to its chains. If p, d or f levels of Au form a band edge, spin–orbit coupling mixes them, which can brighten a weak or forbidden transition, though not one that parity forbids.", "The onsets share the error of HSE06's gap. In our tests on 150 semiconductors to which it gave 1 to 4 eV, HSE06 missed the measured gap by 0.3 eV on average, and was up to about 1 eV too narrow in ionic ones.", "Coordinates of k are in the reciprocal axes of the conventional cell."], "caution": "The crystal's structure or ground state is in some doubt; see the notes after the results.", "values": {"refractive_index_at_long_wavelengths": 2.99, "electronic_permittivity": 8.93, "refractive_index_at_589_nm": 4.0, "refractive_index_at_589_nm_by_polarisation": {"at 38° from b": 3.16, "at 46° from a": 3.73, "at 45° from a": 4.91}, "birefringence_at_long_wavelengths": 0.705, "birefringence_at_589_nm": 1.744, "abbe_number": null, "onset_of_direct_absorption_at_1_per_μm_eV": 1.78, "onset_above_band_gap_eV": 0.25, "onset_of_direct_absorption_at_10_per_μm_eV": 2.04, "direct_absorption_at_589_nm_per_μm": 12, "efficiency_of_an_ideal_solar_cell_0.5_μm_thick_by_direct_absorption_percent": 22.8}, "structure": {"cell": {"a": 6.005, "b": 7.492, "c": 8.035, "alpha": 81.82, "beta": 97.93, "gamma": 81.14}, "sites": [["Au", "1a", 0, 0, 0], ["Au", "1h", 0.5, 0.5, 0.5], ["As", "2i", 0.1887, 0.7168, 0.7387], ["Se", "2i", 0.1407, 0.2502, 0.136], ["Se", "2i", 0.1503, 0.7395, 0.4442], ["Se", "2i", 0.3333, 0.9597, 0.847], ["Se", "2i", 0.4388, 0.4352, 0.8005]], "relaxed_in": "r²SCAN+rVV10", "starting_structure": "a calculated one from the Alexandria database"}, "ground_state": {"method": "r²SCAN+rVV10", "program": "dft", "energy_above_hull_meV_per_atom": 112, "magnetic_order": "none"}, "notes_on_the_results": {"notes": ["Every transition is moved up by 0.58 eV, which makes the least direct gap 1.76 eV, as in HSE06. The band gap in HSE06 is 1.54 eV, and without phonons nothing is absorbed between the two.", "The transition across r²SCAN+rVV10's least direct gap, at a point near k = (0.21, 0.03, 0.33), is weak: its Kane energy 2|p|²/m is 0.24 eV, as a mean over polarisations. The first transition at that point whose mean Kane energy is 1 eV or more lies 1.83 eV higher.", "The polarisations' onsets lie close together: their spread, from where one reaches 1 per μm to where all do, is 0.06 eV.", "Up to 9 eV, the mean ε₂, smoothed by 0.1 eV, has peaks of 10 at 2.7 eV and 7.6 at 6.2 eV.", "Light of 589 nm lies above the direct gap, so the index there is the real part of a complex one, which we haven't tested and which can change fast with the wavelength. The mean index doesn't rise from 656 nm to 486, where it is 3.90 and 3.51, so it has no Abbe number.", "Sunlight (AM1.5G) offers 27.7 mA/cm² above the band gap of 1.54 eV, of which a film 500 nm thick on a mirror, with no reflection at its front, absorbs 20.1 by direct transitions. With only the radiative loss of a perfect absorber with that gap, a film's efficiency would be 22.8%.", "The remaining notes are on the crystal's structure and ground state.", "The crystal's relaxation moved far from the starting structure.", "At its size, the gap in r²SCAN+rVV10 is typically 20 to 40% too narrow, by our tests, and can be under half the real one."]}, "run_times": {"this_property": ["HSE06 single point with band energies (12 atoms, 45 k-points, bands at 14 k-points): 28 s on 32 vCPUs (AMD EPYC).", "r²SCAN+rVV10 single point with independent-particle optics (12 atoms, 60 k-points, 160 bands, k·p interpolation between the k-points): 34 s on 16 vCPUs (AMD EPYC).", "r²SCAN+rVV10 single point with independent-particle optics (12 atoms, 60 k-points, 1 k-point for the optics, 20 empty bands): 20 s on 16 vCPUs (AMD EPYC).", "Together these used 29 vCPU-minutes."]}}